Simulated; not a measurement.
{"formula": "C", "space_group": "Fd-3m", "property": "the elastic constants, and the bulk, shear and Young's moduli, in a hybrid", "method": {"name": "small strains in a hybrid, starting from the crystal as relaxed in PBE0", "program": "dft", "run_in": "PBE0", "as_run": ["The DFT code strained the relaxed crystal in PBE0. Its stresses are corrected for a coarse k-mesh by runs of r²SCAN."], "in_general": "The crystal is strained slightly along each independent direction, in the hybrid that relaxed it and its own magnetic order. Each cell's atoms are relaxed on a coarse k-mesh, and r²SCAN's change of stress on a fine one corrects for that, except in a magnetic or correlated insulator, or where a strain nearly closes r²SCAN's gap. The moduli are Hill's means at 0 K. The DFT code relaxes the crystal and each strained cell's atoms, and gives the stresses. Our own scripts combine them and fit the constants."}, "notes": ["The DFT code strained the relaxed crystal in PBE0. Its stresses are corrected for a coarse k-mesh by runs of r²SCAN."], "values": {"bulk_modulus_in_GPa": 471, "shear_modulus_in_GPa": 564, "Young's_modulus_in_GPa": 1209}, "structure": {"origin_choice": 2, "cell": {"a": 3.545}, "sites": [["C", "8a", 0.125, 0.125, 0.125]], "relaxed_in": "PBE0", "starting_structure": "a measured one from the Crystallography Open Database"}, "notes_on_the_results": {"notes": ["Elastic constants in GPa (atoms relaxed under strains of about 1%): C₁₁ = 1139, C₁₂ = 137, C₄₄ = 610.", "A polycrystal, by Hill's mean: bulk modulus 471 GPa, shear modulus 564 GPa, Young's modulus 1209 GPa, Poisson's ratio 0.07.", "Held at the hybrid's lattice and not its own, and with its atoms relaxed, r²SCAN gives a bulk modulus of 472 GPa and a shear modulus of 561 GPa."]}, "run_times": {"this_calculation": ["r²SCAN relaxation in a fixed cell for the elastic constants, 3 runs (2 atoms, 12×12×12 k-mesh): from 1 s (1 step) to 3 s (3 steps) on 4 vCPUs (AMD EPYC), summing to 7 s.", "PBE0 relaxation in a fixed cell for the elastic constants, 2 runs (2 atoms, 6×6×6 k-mesh, 3 steps): 3 to 4 s each on 16 vCPUs (Intel Xeon).", "r²SCAN single point for the elastic constants, 4 runs (2 atoms): from 1 s (6×6×6 k-mesh) to 1 s (12×12×12 k-mesh) on 4 vCPUs (AMD EPYC), summing to 4 s.", "Together these used 2.6 vCPU-minutes."]}}